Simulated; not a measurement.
{"formula": "ZnCO3", "space_group": "R-3c", "property": "point defect", "of": {"defect": "V on Zn's site"}, "method": {"name": "r²SCAN supercell at one k-point, searched from several starting structures in PBEsol, corrected for its size, and set against HSE06's band edges", "program": "VASP 6.6.1, with our DFT code for the band edges and the permittivity, and pydefect 0.10.1 for the correction", "known_error": "Twenty-nine levels of Ti to Cu, nearly all in tetrahedral semiconductors, were 0.2 eV from measured ones on average, but both in gaps of over 3.5 eV were 0.8 too high; formation energies were 0.5 eV off for Schottky and Frenkel pairs, nearly all in halides, and a like calculation of neutral oxygen vacancies was 0.8 eV off."}, "notes": ["Charges from +3 to −1 were calculated, in a supercell of 110 atoms whose images lie 10.3 Å apart. There, at one mean-value k-point, away from Γ, VASP relaxed 24 defect structures with PBEsol, and then, with r²SCAN, the best at each charge that the defect held. A relaxation stops, often at its first step in the second functional, once it is predicted to gain under 4 meV more in the first or 8 meV in the second, and that gain is counted. One that runs out of steps may have up to 50 meV left. The size correction (after Kumagai and Oba) uses a static permittivity of 8.9 to 10.1 by axis.", "Only the nearest neighbours are listed, so longer bonds may be left out.", "The remaining notes are on the crystal's structure and ground state.", "The gap in r²SCAN is typically 20 to 30% too narrow, by our tests."], "caution": "Some of these results are doubtful; see the notes after them.", "structure": {"cell": {"a": 4.65, "c": 14.959}, "sites": [["Zn", "6b", 0, 0, 0], ["C", "6a", 0, 0, 0.25], ["O", "18e", 0.2763, 0, 0.25]], "relaxed_in": "r²SCAN", "starting_structure": "a measured one from the Crystallography Open Database"}, "values": {"stable_charges": null, "transition_levels": null, "formation_energy_with_fermi_level_at_valence_band_top_eV": null, "formation_energy_with_fermi_level_in_mid_gap_eV": null}, "ground_state": {"method": "r²SCAN", "program": "our DFT code", "energy_above_hull_meV_per_atom": 0, "magnetic_order": "none"}, "notes_on_the_results": {"notes": ["The band edges are HSE06's, by our DFT code, 5.8 eV apart. Aligned by the mean electrostatic potential, HSE06's valence-band top lies 0.97 eV below r²SCAN's, and its conduction-band bottom 0.48 eV above r²SCAN's, whose gap is 4.37 eV with the supercell's settings. Unless it is said below, a deep level stays put while those edges move, so its depth changes by that edge's shift.", "The defect's levels aren't settled, since at a charge of +3 a run didn't finish or didn't settle.", "The study goes on without counting those runs of the defect, so none of the numbers below is settled. As the Fermi level rises through the gap, the defect's charge goes from +3 to +2, then +1, then 0. (+3/+2) lies 0.19 eV above the valence-band top and 5.64 eV below the conduction-band bottom. (+2/+1) lies 1.04 eV above the valence-band top and 4.79 eV below the conduction-band bottom. (+1/0) lies 3.03 eV above the valence-band top and 2.80 eV below the conduction-band bottom.", "At a charge of +3, it has 6 O at 1.90 Å, where Zn had 6 O at 2.11 Å. At a charge of +2, with one unpaired electron and 87% of the atoms' spin on one V, it has 6 O at 1.93 to 1.98 Å, where Zn had 6 O at 2.11 Å. At a charge of +1, with two unpaired electrons and 96% of the atoms' spin on one V, it has 6 O at 2.04 Å, where Zn had 6 O at 2.11 Å. At a charge of 0, with three unpaired electrons and 96% of the atoms' spin on one V, it has 6 O at 2.13 Å, where Zn had 6 O at 2.11 Å.", "Formation energy, not settled: 0.58 eV with the Fermi level in mid-gap (−3.55 eV at the valence-band top and 0.70 eV at the conduction-band bottom), under the conditions of growth that favour the defect most, with chemical potentials, counted from the elements at 0 K, of −3.80 eV for V and −1.73 eV for Zn, in equilibrium with elemental C, solid CO₂ from the Materials Project and solid V₈O₁₅ from the Materials Project. Where the energy is below zero, the defect would form until it had moved the Fermi level.", "At a charge of 0 the defect can capture a hole from the valence-band top, which frees 3.03 eV. Its luminescence isn't settled, since its levels aren't, so these numbers are only for information. The atoms then move, by 1.4 amu^½ Å in mass-weighted distance, and give 0.98 eV to phonons, so the emission peaks at 2.05 eV. Of that relaxation, 0.40 eV is the correction for the cell's size, mostly for the ions' polarisation beyond it. The motion and its forces are only those within the cell. By the forces that set off that motion, the phonons' mean energy is 101 meV, and so the Huang–Rhys factor is 9.7. That makes the band 0.74 eV wide at half its height in the cold, and 0.76 eV at 300 K. The two states' parabolas cross 1.1 eV up, which is the classical barrier to capture without light. Any error in HSE06's gap passes into these energies.", "At a charge of +3 at least one starting structure didn't settle, or rearranged the whole cell, and is left out. Where V has a partly filled d or f shell, its levels are less sure, since r²SCAN misplaces such a shell. That near the valence-band top, and at so high a charge, (+3/+2) may not lie in the gap at all, given the error of the correction for the cell's size.", "The remaining notes are on the crystal's structure and ground state.", "Learned potentials relaxed some other structures of this formula and put them higher, and DFT didn't calculate them, so one may still be lower."]}, "run_times": {"this_property": ["Our DFT code, r²SCAN single point (10 atoms, 100 k-points): 6 s on 4 vCPUs (AMD EPYC).", "Our DFT code, HSE06 single point with band energies (10 atoms, 4×4×4 k-mesh, bands at 2 k-points): 12 s on 16 vCPUs (AMD EPYC).", "Our DFT code, r²SCAN single point with band energies (10 atoms, 200 k-points, bands at 4 k-points): 6 s on 4 vCPUs (AMD EPYC).", "Our DFT code, r²SCAN DFPT Γ-point phonons, permittivity and Born charges with their ground state (10 atoms, 100 k-points, further k-points of its own for the field's response): 12 s on 16 vCPUs (AMD EPYC).", "pydefect, finite-size charge corrections, 26 runs: 2 to 3 s each on 4 vCPUs (AMD EPYC), summing to 57 s.", "Its runs, timed or not, include those on the perfect crystal, and any on an element, but not those behind its hull of competing phases."]}}